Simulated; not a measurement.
{"formula": "SrY3Ru", "space_group": "Pmma", "property": "orbital make-up of the electronic states", "method": {"name": "r²SCAN, with Löwdin's projections of the states", "program": "our DFT code", "known_error": "In our tests on 61 crystals, our DFT code and VASP agreed within 0.05 eV on a centre and 1 point on a share nine times in ten, but another choice of orbitals often changes a share by 10 to 60% of itself, and typically moves a centre by 0.1 eV, or by 0.3 for an early metal's d and 0.7 for a metal's p."}, "notes": ["Our DFT code projects the states on free atoms' orbitals, made orthogonal by Löwdin's method, and our own script averages over energy, so counts and shares are approximate.", "A shell's centre is the mean energy of the middle 80% of its filled states, over all its element's atoms, and its marks are the means around their 10% and 90% points. Its count includes its share of the bonds, so a formally empty shell has one too.", "Energies are from the Fermi level, and states are counted down to −12 eV, or −17 for Y 4d. A shell may have gaps between its marks, so its centre is a mean and needn't be a level. Weight in a distant band can pull a mark far out, and the centre too.", "Densities of states are of both spins, and are converged to about 5%, except beside narrow peaks and in dips. Those at the Fermi level are averaged over about 0.1 eV, so beside a steep edge they take in its tail.", "The rest of the states lies in shells that aren't named, such as most elements' outer s, or in no orbital, as between the atoms. Most metals' empty p shells aren't projected on, so their neighbours' counts and shares take in part of that weight.", "The empty d shell of Sr is projected on for the shares, and not for the counts.", "The d shells of Sr and Y are wide enough to take in part of the neighbours' states, so their weight in the filled states and at the Fermi level can be too high.", "The remaining notes are on the crystal's structure and ground state.", "r²SCAN can give a metal moments that are too large, or that the real one lacks, and can choose the wrong order."], "caution": "The crystal's structure or ground state is in some doubt; see the notes after the results.", "values": {"filled_shells": {"Y 4d": {"electrons_per_atom": 2.0, "centre_eV": -1.44, "lower_mark_eV": -2.9, "upper_mark_eV": -0.2}, "Ru 4d": {"electrons_per_atom": 7.5, "centre_eV": -2.28, "lower_mark_eV": -3.1, "upper_mark_eV": -1.5}}, "states_at_the_fermi_level_per_eV_per_atom": 0.76, "mean_states_per_eV_per_atom_in_ranges_from_the_fermi_level": {"−1.5 to 0 eV": 0.81, "−0.3 to 0 eV": 0.86, "0 to 0.3 eV": 0.62, "0 to 1.5 eV": 1.06}, "shares_at_the_fermi_level_percent": {"Y 4d": 59, "Sr 4d": 21, "Ru 4d": 6, "the rest": 15}, "states_at_the_fermi_level_per_eV_per_atom_of_its_element": {"Sr 4d": 0.78, "Y 4d": 0.75, "Ru 4d": 0.21}}, "structure": {"cell": {"a": 6.254, "b": 7.864, "c": 6.656}, "sites": [["Sr", "2e", 0.25, 0, 0.3151], ["Y", "2f", 0.25, 0.5, 0.3404], ["Y", "4k", 0.25, 0.2577, 0.8276], ["Ru", "2b", 0, 0.5, 0]], "relaxed_in": "r²SCAN", "starting_structure": "a calculated one from the Alexandria database"}, "ground_state": {"method": "r²SCAN", "program": "our DFT code", "energy_above_hull_meV_per_atom": 47, "magnetic_order": "ferromagnetic", "kind_of_order_is_decided_in_this_method": false}, "notes_on_the_results": {"notes": ["Within 1.5 eV of the Fermi level the density of states, per eV and atom and averaged over about 0.1 eV, is highest (1.46) at +0.95 eV. Within 1.5 eV of the Fermi level it is lowest (0.60) at +0.15 eV.", "The remaining notes are on the crystal's structure and ground state.", "The magnetic order is undecided, since a rougher run with opposed spins, which are slight within the atomic spheres, ended near or below parallel spins and wasn't followed up."]}, "run_times": {"this_property": ["Our DFT code, r²SCAN single point with density of states, 2 runs (10 atoms, 180 k-points, 990-point k-mesh for the density of states, spin-polarised): 2.3 to 2.5 min each on 16 vCPUs (Intel Xeon).", "Of these, the runs added for the analysis of the shells (methods run: r²SCAN) used 37 vCPU-minutes.", "Of these, the runs added for the analysis of the Fermi level (methods run: r²SCAN) used 39 vCPU-minutes.", "A calculation may also rest on runs that weren't added for it."]}}